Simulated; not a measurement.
{"formula": "W3Mo13", "space_group": "Amm2", "property": "Bader charges", "method": {"name": "r²SCAN, with Bader's analysis of the density", "program": "our DFT code", "known_error": "In our tests on over 100 crystals, our DFT code's and VASP's mean charges of an element differed by 0.01 e in the median, and by about 0.3 e at most, in perchlorates, where our DFT code's match a calculation with all the electrons."}, "notes": ["A Bader charge is not an oxidation state: in a salt it's usually smaller, and in an alloy it also counts how the atoms share the space.", "Our own script averages the atoms' charges, and gives any maximum of the density on a bond between two like atoms of a non-metal or metalloid to those atoms.", "Electrons between the atoms, as in an electride, count as an atom's unless the density has a maximum there.", "The values leave out spin–orbit coupling."], "structure": {"cell": {"a": 8.923, "b": 8.924, "c": 6.304}, "sites": [["W", "2a", 0, 0, 0], ["W", "4c", 0.2502, 0, 0.2509], ["Mo", "2a", 0, 0, 0.5007], ["Mo", "2b", 0.5, 0, 0.0002], ["Mo", "2b", 0.5, 0, 0.5008], ["Mo", "4c", 0.2501, 0, 0.7505], ["Mo", "4d", 0, 0.2494, 0.2506], ["Mo", "4e", 0.5, 0.2494, 0.2506], ["Mo", "8f", 0.2501, 0.2497, 0.0006]], "relaxed_in": "r²SCAN", "starting_structure": "a calculated one from the Alexandria database"}, "values": {"mean_charges_e": {"W": -0.17, "Mo": 0.04}, "mean_basin_volumes_Å3": {"W": 16.8, "Mo": 15.4}}, "ground_state": {"method": "r²SCAN", "program": "our DFT code", "energy_above_hull_meV_per_atom": 3, "magnetic_order": "none"}, "run_times": {"this_property": ["Our DFT code, r²SCAN single point with Bader charges (16 atoms, 360 k-points): 51 s on 16 vCPUs (Intel Xeon)."]}}